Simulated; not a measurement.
{"formula": "NbMoRh6", "space_group": "P4/mmm", "property": "orbital make-up of the electronic states", "method": {"name": "r²SCAN, with Löwdin's projections of the states", "program": "our DFT code", "known_error": "In our tests on 61 crystals, our DFT code and VASP agreed within 0.05 eV on a centre and 1 point on a share nine times in ten, but another choice of orbitals often changes a share by 10 to 60% of itself, and typically moves a centre by 0.1 eV, or by 0.3 for an early metal's d and 0.7 for a metal's p."}, "notes": ["Our DFT code projects the states on free atoms' orbitals, made orthogonal by Löwdin's method, and our own script averages over energy, so counts and shares are approximate.", "A shell's centre is the mean energy of the middle 80% of its filled states, over all its element's atoms, and its marks are the means around their 10% and 90% points. Its count includes its share of the bonds, so a formally empty shell has one too.", "Energies are from the Fermi level, and states are counted down to −12 eV, or −17 for Nb 4d and Mo 4d. A shell may have gaps between its marks, so its centre is a mean and needn't be a level. Weight in a distant band can pull a mark far out, and the centre too.", "Densities of states are of both spins, and are converged to about 5%, except beside narrow peaks and in dips. Those at the Fermi level are averaged over about 0.1 eV, so beside a steep edge they take in its tail.", "The rest of the states lies in shells that aren't named, such as most elements' outer s, or in no orbital, as between the atoms. Most metals' empty p shells aren't projected on, so their neighbours' counts and shares take in part of that weight."], "values": {"filled_shells": {"Nb 4d": {"electrons_per_atom": 4.0, "centre_eV": -3.45, "lower_mark_eV": -5.7, "upper_mark_eV": -1.0}, "Mo 4d": {"electrons_per_atom": 5.0, "centre_eV": -3.52, "lower_mark_eV": -5.7, "upper_mark_eV": -1.0}, "Rh 4d": {"electrons_per_atom": 8.2, "centre_eV": -3.27, "lower_mark_eV": -5.5, "upper_mark_eV": -1.1}}, "states_at_the_fermi_level_per_eV_per_atom": 0.59, "mean_states_per_eV_per_atom_in_ranges_from_the_fermi_level": {"−1.5 to 0 eV": 0.85, "−0.3 to 0 eV": 0.51, "0 to 0.3 eV": 0.76, "0 to 1.5 eV": 1.02}, "shares_at_the_fermi_level_percent": {"Rh 4d": 76, "Mo 4d": 11, "Nb 4d": 7, "the rest": 6}, "states_at_the_fermi_level_per_eV_per_atom_of_its_element": {"Nb 4d": 0.31, "Mo 4d": 0.54, "Rh 4d": 0.6}}, "structure": {"cell": {"a": 5.444, "c": 3.846}, "sites": [["Nb", "1a", 0, 0, 0], ["Mo", "1c", 0.5, 0.5, 0], ["Rh", "2f", 0, 0.5, 0], ["Rh", "4k", 0.2539, 0.2539, 0.5]], "relaxed_in": "r²SCAN", "starting_structure": "a calculated one from the Alexandria database"}, "ground_state": {"method": "r²SCAN", "program": "our DFT code", "energy_above_hull_meV_per_atom": 30, "magnetic_order": "none"}, "notes_on_the_results": {"notes": ["Within 1.5 eV of the Fermi level the density of states, per eV and atom and averaged over about 0.1 eV, is highest (1.46) at +0.85 eV. It stays above half of that from +0.08 to +1.28 eV. Within 1.5 eV of the Fermi level it is lowest (0.50) at −0.20 eV."]}, "run_times": {"this_property": ["Our DFT code, r²SCAN single point with density of states (8 atoms, 441 k-points, 2,448-point k-mesh for the density of states): 55 s on 4 vCPUs (Intel Xeon)."]}}